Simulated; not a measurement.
{"formula": "MnCoSi2", "space_group": "P2_1", "property": "magnetocrystalline anisotropy and orbital moments", "method": {"name": "r²SCAN with spin–orbit coupling, in the projected form, by second variation, summed by tetrahedra, without the spins' canting", "program": "dft", "known_error": "On 20 ferromagnetic metals in our tests, given their measured structures and orders, it had the measured easy direction for 16 and the anisotropy constant within a factor of two for 10, but another order can reverse its sign. r²SCAN has no unique form for spins that can tilt. On 60 random magnets with small cells, in the DFT code but with smearing, older PAW data and coarser k-meshes, the spin–orbit part in its multicollinear form, which we trust less, differed from the projected form's by a median of 21%, and had the other sign for 6."}, "notes": ["The anisotropy field is 2K/M, the magnetic hardness is √(K/μ₀M²), and the bound on the energy product is for a coercivity as large as that field.", "The anisotropy is for 0 K, and includes the dipolar energy. We haven't tested the orbital moments against measurements.", "An element's sites are numbered as they come in the structure.", "The remaining notes are on the crystal's structure and ground state.", "r²SCAN puts the magnetic metals Cr, Fe and Co too low in energy beside many of their compounds, so one that has been made can seem unstable, most of all where that element is among its competing phases.", "r²SCAN can give a metal moments that are too large, or that the real one lacks, and can choose the wrong order."], "structure": {"cell": {"a": 4.487, "b": 4.431, "c": 4.471, "beta": 89.49}, "sites": [["Mn", "2a", 0.1052, 0, 0.366], ["Co", "2a", 0.3911, 0.2194, 0.86], ["Si", "2a", 0.0955, 0.5155, 0.1481], ["Si", "2a", 0.4092, 0.7029, 0.6601]], "relaxed_in": "r²SCAN", "starting_structure": "a calculated one from the Materials Project"}, "values": {"anisotropy_constant_MJ_per_m3": 0.29, "anisotropy_energy_meV_per_magnetic_atom": 0.08, "easy_axis": "[1 0 0.83]", "hard_axis": "[−0.83 0 1]", "direction_is_clear_of_the_k_point_error": true, "anisotropy_field_T": 1.3, "magnetic_hardness_parameter": 1.12, "bound_on_the_energy_product_kJ_per_m3": 58, "spin_magnetisation_T": 0.54, "orbital_moments_μB": {"spins along [1 0 0.83]": {"Mn": 0.029, "Co": 0.022}, "spins along b": {"Mn": 0.017, "Co": 0.019}}}, "ground_state": {"method": "r²SCAN", "program": "dft", "energy_above_hull_meV_per_atom": 51, "magnetic_order": "ferromagnetic"}, "notes_on_the_results": {"notes": ["Spin–orbit coupling is added to the collinear state by second variation. In r²SCAN the spin moments within atomic spheres are Mn 1.79, Co 0.46, Si1 −0.06, Si2 −0.06 μB. The magnetic atoms are taken to be those of Mn.", "The easiest direction is [1 0 0.83]. Spins along b cost 0.080 meV per magnetic atom more, and along [−0.83 0 1], the hardest, 0.163. The barrier between the first two is K = 0.288 MJ/m³, to within about 0.041 from the k-points and how they are summed.", "In meV per magnetic atom, the energy along b less that along [1 0 0.83] is made of +0.086 from spin–orbit coupling in second variation with smearing, +0.003 from removing the smearing and −0.010 from the dipolar fields between the atoms (without a sample's shape). Half the change in each element's spin–orbit energy is Mn +0.067, Co +0.018, Si +0.000. That splits what two elements cause together equally between them, and would add up to the first part if second order were exact.", "Orbital moments are means over a site's atoms, projected on orthogonalised (Löwdin) atomic orbitals, in second variation, and positive where parallel to the atom's spin.", "The dipolar part is summed over the spin density of the run without spin–orbit coupling. It leaves out each atom's field on itself, taking an atom to be all the points that lie nearest to it. With touching spheres as the atoms, it would be −0.009 meV per magnetic atom, in place of −0.010.", "In its projected form, r²SCAN sees the spin density only along the direction that is being tested, so a tilt of the spins away from that direction has no exchange field. Symmetry lets the spins cant when they lie along some of these directions. The projected form leaves out the energy of that canting, which can exceed the whole anisotropy, and reverse its sign.", "The finest k-mesh has 3,456 points. The directions' energies are summed on it by tetrahedra, which have no smearing but converge more slowly with the k-mesh. The density, the spin and orbital moments and the elements' shares have a Gaussian smearing of 0.1 eV. The PAW data and the cutoff, of 561 eV, are the defaults of the DFT code."]}, "run_times": {"this_property": ["r²SCAN single point (8 atoms, 432 k-points, spin-polarised): 87 s on 4 vCPUs (Intel Xeon).", "NumPy and SciPy, dipolar sum over the spin density: 7 s on 4 vCPUs (Intel Xeon).", "r²SCAN single point with force-theorem magnetic anisotropy, continued from the converged state (8 atoms, 432 k-points, 3,456-point k-mesh for the non-self-consistent bands, spin-polarised): 7.6 min on 4 vCPUs (Intel Xeon).", "Together these used 37 vCPU-minutes."]}}